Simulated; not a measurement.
{"series": "Ions by the loss of OEt from Si(OH)₃₋ₙ(OEt)ₙ, in the gas", "what_changes": "the number of OH ligands that OEt replaces, n", "about": "These values are gathered from the members' own records, and the series may have further members that aren't given here. A pair of members is compared in the methods that have both. The methods disagree on it if two put it in opposite orders, each by more than any stated margin, and it's otherwise too close to tell if one is within that margin. Signs are counted likewise. A percentage is null where the mean size is within the margin. Agreement between methods doesn't show that they're right.", "quantities": [{"quantity": "the threshold at 0 K of dissociative attachment, with the electron on what is lost, in eV", "methods_and_checks": ["A threshold is the least energy that an electron has to bring for the parts at rest, with no barrier or resonance calculated, and a negative one means that the step gives out energy. Single points in PySCF, in a triple-zeta basis with diffuse functions (quadruple zeta for CCSD(T)), on ωB97X-D3(BJ) structures, with a shared spin–orbit shift and, unless the value is vertical, zero-point energy. A member may never have been made. Each ion has the lowest form that any start reached. Other isomers weren't searched for, and may lie lower. Thresholds of attachment aren't checked against measurements."], "members": [{"member": "e⁻ + Si(OH)2(OEt) → Si(OH)2 + OEt⁻", "ωB97M-V": 1.06, "PBE0-D3(BJ)": 1.33, "r²SCAN-D4": 1.41, "B2GP-PLYP-D3(BJ)": 1.27, "CCSD(T)": 1.2}, {"member": "e⁻ + Si(OH)(OEt)2 → Si(OH)(OEt) + OEt⁻", "ωB97M-V": 1.04, "PBE0-D3(BJ)": 1.3, "r²SCAN-D4": 1.38, "B2GP-PLYP-D3(BJ)": 1.24, "CCSD(T)": 1.18}, {"member": "e⁻ + Si(OEt)3 → Si(OEt)2 + OEt⁻", "ωB97M-V": 1.05, "PBE0-D3(BJ)": 1.3, "r²SCAN-D4": 1.38, "B2GP-PLYP-D3(BJ)": 1.25}], "agreement": {"margin": 0.05, "all methods": {"on_each_member's_sign": {"agree": 3, "disagree": 0}, "on_each_pair's_order": {"agree": 0, "disagree": 0, "too_close_to_tell": 3}}, "PBE0-D3(BJ) against ωB97M-V": {"on_each_member's_sign": {"agree": 3, "disagree": 0}, "on_each_pair's_order": {"agree": 0, "disagree": 0, "too_close_to_tell": 3}, "mean_difference": 0.26, "mean_absolute_difference_as_percent_of_the_mean_size": 24.8, "mean_absolute_difference_in_changes_between_members_as_percent_of_their_mean_size": null}, "r²SCAN-D4 against ωB97M-V": {"on_each_member's_sign": {"agree": 3, "disagree": 0}, "on_each_pair's_order": {"agree": 0, "disagree": 0, "too_close_to_tell": 3}, "mean_difference": 0.34, "mean_absolute_difference_as_percent_of_the_mean_size": 32.4, "mean_absolute_difference_in_changes_between_members_as_percent_of_their_mean_size": null}, "B2GP-PLYP-D3(BJ) against ωB97M-V": {"on_each_member's_sign": {"agree": 3, "disagree": 0}, "on_each_pair's_order": {"agree": 0, "disagree": 0, "too_close_to_tell": 3}, "mean_difference": 0.203, "mean_absolute_difference_as_percent_of_the_mean_size": 19.4, "mean_absolute_difference_in_changes_between_members_as_percent_of_their_mean_size": null}, "CCSD(T) against ωB97M-V": {"on_each_member's_sign": {"agree": 2, "disagree": 0}, "on_each_pair's_order": {"agree": 0, "disagree": 0, "too_close_to_tell": 1}, "mean_difference": 0.14, "mean_absolute_difference_as_percent_of_the_mean_size": 13.3, "mean_absolute_difference_in_changes_between_members_as_percent_of_their_mean_size": null}}}, {"quantity": "the threshold at 0 K of dissociative ionisation, in eV", "methods_and_checks": ["A threshold is the least energy that an electron has to bring for the parts at rest, with no barrier or resonance calculated, and a negative one means that the step gives out energy. Single points in PySCF, in a triple-zeta basis with diffuse functions (quadruple zeta for CCSD(T)), on ωB97X-D3(BJ) structures, with a shared spin–orbit shift and, unless the value is vertical, zero-point energy. A member may never have been made. Each ion has the lowest form that any start reached. Other isomers weren't searched for, and may lie lower. The check that follows covers only the members that are marked as within it. On 16 measured thresholds of dissociative ionisation (of halomethanes, three hydrides and three carbonyls), ωB97M-V is off by a mean of 0.25 eV (2.1%), which passes the limit of 3% that was set beforehand, as do its trends."], "members": [{"member": "e⁻ + Si(OH)2(OEt) → Si(OH)2⁺ + OEt + 2 e⁻", "note": "OEt keeps 1 imaginary mode, of up to 64i cm⁻¹, which pushing the atoms that way didn't remove.", "ωB97M-V": 11.72, "PBE0-D3(BJ)": 11.73, "r²SCAN-D4": 11.7, "B2GP-PLYP-D3(BJ)": 11.87, "CCSD(T)": 12.0}, {"member": "e⁻ + Si(OH)(OEt)2 → Si(OH)(OEt)⁺ + OEt + 2 e⁻", "note": "OEt keeps 1 imaginary mode, of up to 64i cm⁻¹, which pushing the atoms that way didn't remove.", "ωB97M-V": 11.28, "PBE0-D3(BJ)": 11.26, "r²SCAN-D4": 11.23, "B2GP-PLYP-D3(BJ)": 11.4, "CCSD(T)": 11.56}, {"member": "e⁻ + Si(OEt)3 → Si(OEt)2⁺ + OEt + 2 e⁻", "note": "OEt keeps 1 imaginary mode, of up to 64i cm⁻¹, which pushing the atoms that way didn't remove.", "ωB97M-V": 10.97, "PBE0-D3(BJ)": 10.91, "r²SCAN-D4": 10.88, "B2GP-PLYP-D3(BJ)": 11.07}], "agreement": {"margin": 0.05, "all methods": {"on_each_member's_sign": {"agree": 3, "disagree": 0}, "on_each_pair's_order": {"agree": 3, "disagree": 0}}, "PBE0-D3(BJ) against ωB97M-V": {"on_each_member's_sign": {"agree": 3, "disagree": 0}, "on_each_pair's_order": {"agree": 3, "disagree": 0}, "mean_difference": -0.0233, "mean_absolute_difference_as_percent_of_the_mean_size": 0.3, "mean_absolute_difference_in_changes_between_members_as_percent_of_their_mean_size": 9.3}, "r²SCAN-D4 against ωB97M-V": {"on_each_member's_sign": {"agree": 3, "disagree": 0}, "on_each_pair's_order": {"agree": 3, "disagree": 0}, "mean_difference": -0.0533, "mean_absolute_difference_as_percent_of_the_mean_size": 0.5, "mean_absolute_difference_in_changes_between_members_as_percent_of_their_mean_size": 9.3}, "B2GP-PLYP-D3(BJ) against ωB97M-V": {"on_each_member's_sign": {"agree": 3, "disagree": 0}, "on_each_pair's_order": {"agree": 3, "disagree": 0}, "mean_difference": 0.123, "mean_absolute_difference_as_percent_of_the_mean_size": 1.1, "mean_absolute_difference_in_changes_between_members_as_percent_of_their_mean_size": 6.7}, "CCSD(T) against ωB97M-V": {"on_each_member's_sign": {"agree": 2, "disagree": 0}, "on_each_pair's_order": {"agree": 1, "disagree": 0}, "mean_difference": 0.28, "mean_absolute_difference_as_percent_of_the_mean_size": 2.4, "mean_absolute_difference_in_changes_between_members_as_percent_of_their_mean_size": 0.0}}}]}